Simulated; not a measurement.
{"formula": "CeBe13", "space_group": "Fm-3c", "property": "electric field gradients and quadrupole couplings", "method": {"name": "r²SCAN", "program": "dft", "known_error": "In our tests on 74 crystals, none a known magnet or with a U, 83 quadrupole couplings lay typically 10% from the measured ones, but small ones can be far off, and in four salts with nearly degenerate d orbitals Fe's Mössbauer splittings were mostly 1.6 to 3 times too large."}, "notes": ["The gradients are for atoms at rest. Vzz is the tensor's principal value of largest size. A coupling is the size of eQVzz/h, for the isotope's tabulated quadrupole moment Q (Stone, IAEA, INDC(NDS)-0833, 2021). A site's number counts its element's sites in the structure's order.", "Spin–orbit coupling is left out, which can move the gradients at and beside Ce. In our tests it moved some heavy elements' by next to nothing, and Bi's in Bi₂Se₃ by over half.", "The remaining notes are on the crystal's structure and ground state.", "r²SCAN leaves the 4f electron of trivalent Ce at the Fermi level, which can make an insulator a metal. A partly filled 4f shell has several states in r²SCAN, and a calculation can end in one that is up to 0.1 eV per atom above the lowest.", "r²SCAN can give a metal moments that are too large, or that the real one lacks, and can choose the wrong order."], "caution": "The crystal's structure or ground state is in some doubt; see the notes after the results.", "structure": {"cell": {"a": 10.303}, "sites": [["Ce", "8a", 0.25, 0.25, 0.25], ["Be", "8b", 0, 0, 0], ["Be", "96i", 0, 0.1133, 0.1756]], "relaxed_in": "r²SCAN", "starting_structure": "a measured one from the Crystallography Open Database"}, "values": {"sites": {"Ce": {"Vzz_1e21_V_per_m2": null}, "Be1": {"Vzz_1e21_V_per_m2": 0.02}, "Be2": {"Vzz_1e21_V_per_m2": 0.15, "asymmetry": 0.19, "Vzz_axis": "towards a neighbouring Be", "isotope": "9Be", "quadrupole_coupling_size_MHz": 0.186, "highest_NQR_line_MHz": 0.094}}}, "ground_state": {"method": "r²SCAN", "program": "dft", "energy_above_hull_meV_per_atom": 0, "magnetic_order": "ferromagnetic", "kind_of_order_is_decided_in_this_method": false}, "notes_on_the_results": {"notes": ["In 10²¹ V/m², Vzz comes out as +0.05 (asymmetry 0.00) at Ce. That isn't given as a value, since the f shell may be partly filled, and this calculation can't be relied on for which of its orbitals are filled.", "At Be1, a coarser mesh of k-points changes the gradient by 59%.", "The structure's symmetry would allow no gradient at Be1, but the calculated crystal lies slightly off that symmetry, by too little to be shown.", "At Be1 the asymmetry comes out as 0.50, with Vzz along ⟨100⟩, and 9Be's coupling and highest NQR line as 0.02 and 0.01 MHz. Only Vzz is given as a value, and it shows only that the gradient is near zero, since in a metal so small a one may be mostly the k-mesh's noise.", "The gradients are those of the magnetic state, whose order, uneven filling of the orbitals or slight distortion can give a site a gradient or an asymmetry that the structure's symmetry forbids. Where it makes a site's atoms differ, the largest is given. Vzz runs from +0.139 to +0.145 at Be2. An NQR line leaves out the hyperfine field of that order, which would split it.", "The remaining notes are on the crystal's structure and ground state.", "The magnetic order is undecided, since the lowest states are too close to rank with confidence."]}, "run_times": {"this_property": ["r²SCAN single point with electric field gradients, 2 runs (56 atoms, spin-polarised): 79 s (96 k-points) and 90 s (245 k-points) on 16 vCPUs (AMD EPYC)."]}}